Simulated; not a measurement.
{"formula": "C5H5Br5", "space_group": "P2_1/c", "property": "effective masses", "method": {"name": "r²SCAN+rVV10 without spin–orbit coupling or phonons, as the bare bands' conductivity masses, averaged over each edge's carriers at 300 K", "program": "The DFT code and BoltzTraP2 26.3.1"}, "notes": ["A carrier's mass is the harmonic mean over directions.", "The distance to the next band is the least at one k-point, among the states within 0.1 eV of the edge.", "Coordinates of k are in the reciprocal axes of the conventional cell.", "The remaining notes are on the crystal's structure and ground state.", "In a crystal of molecules, the gap in r²SCAN+rVV10 was typically 35 to 45% narrower than by G₀W₀ in our tests."], "structure": {"cell": {"a": 10.562, "b": 8.35, "c": 11.104, "beta": 100.86}, "sites": [["C", "4e", 0.181, 0.0238, 0.4449], ["C", "4e", 0.1848, 0.6436, 0.892], ["C", "4e", 0.2186, 0.6093, 0.7671], ["C", "4e", 0.302, 0.0439, 0.2836], ["C", "4e", 0.301, 0.1021, 0.4147], ["H", "4e", 0.0983, 0.7145, 0.8905], ["H", "4e", 0.0936, 0.0831, 0.3971], ["H", "4e", 0.2661, 0.1339, 0.2149], ["H", "4e", 0.2615, 0.7095, 0.7272], ["H", "4e", 0.3866, 0.0632, 0.4787], ["Br", "4e", 0.0555, 0.5699, 0.6493], ["Br", "4e", 0.1697, 0.0372, 0.6172], ["Br", "4e", 0.3008, 0.1662, 0.9318], ["Br", "4e", 0.3277, 0.7292, 0.4859], ["Br", "4e", 0.4776, 0.0001, 0.2591]], "relaxed_in": "r²SCAN+rVV10", "starting_structure": "a measured one from the Crystallography Open Database"}, "values": {"electron_mass_mₑ": 3.4, "electron_masses_by_direction_mₑ": {"at 6° from [101]": 1.7, "along b": 5.9, "at 9° from [10−1]": 8.1}, "electron_density_of_states_mass_mₑ": 6.7, "effective_density_of_conduction_states_at_300_K_per_cm3": 4.3e+20, "conduction_bottom_at": "zone-boundary point k = (0.5, 0.5, −0.5)", "distance_to_the_next_conduction_band_eV": 0.0, "hole_mass_mₑ": 5.5, "hole_masses_by_direction_mₑ": {"at 4° from a": 3.6, "along b": 5.2, "at 4° from the normal to the ab plane": 12}, "hole_density_of_states_mass_mₑ": 7.0, "effective_density_of_valence_states_at_300_K_per_cm3": 4.7e+20, "valence_top_at": "near k = (0, 0.11, 0)", "distance_to_the_next_valence_band_eV": 0.0}, "ground_state": {"method": "r²SCAN+rVV10", "program": "dft", "energy_above_hull_meV_per_atom": 127, "magnetic_order": "none"}, "notes_on_the_results": {"notes": ["Two bands meet at the conduction bottom, to within 5 meV."], "on_the_method": {"known_error": "We have no test on crystals of molecules or on bands as narrow as its electrons' and holes', whose masses depend strongly on the functional, and whose real carriers often hop as small polarons."}}, "run_times": {"this_property": ["r²SCAN+rVV10 single point with band energies, 6 runs (60 atoms, 12 k-points): from 14 s (bands at 2 k-points) to 3.4 min (bands at 320 k-points) on 16 vCPUs, summing to 8.6 min.", "BoltzTraP2, band interpolation and Boltzmann transport (60 atoms, 15 bands, 395 irreducible k-points): 3 s on 4 vCPUs (AMD EPYC).", "Together these used 2.3 vCPU-hours."]}}